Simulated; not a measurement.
{"formula": "Sr3LaMn2Ti2O12", "space_group": "R-3m", "property": "phonon spectrum", "method": {"name": "harmonic phonons by finite displacements in r²SCAN+U", "program": "Our DFT code for the forces and phonopy 4.13 for the interpolation, with our own scripts for the force constants and sums", "known_error": "In our tests of r²SCAN, 11 of 136 crystals with a measured structure had an imaginary mode, and in 7 crystals whose lowest mode was at 20i to 73i cm⁻¹, VASP's lay within 9 cm⁻¹ of it."}, "notes": ["The force constants are from frozen waves at 6 distinct wavevectors, on a superlattice that is at least 10 Å across.", "Its magnetic state has less symmetry than its space group, as has any distortion that comes with it, which can split modes, and where it makes two kinds of one named point, the softer is listed.", "The LO–TO splitting is from Born charges and ε∞ found by perturbation theory in our DFT code with PBEsol+U, on the crystal as relaxed in PBEsol+U, with a U of 3.9 eV on Mn, so the longitudinal modes and the highest frequency are less sure than the rest.", "The optical frequencies at Γ are without the shift of the longitudinal modes.", "The zone's boundary is listed only where a wave doubles the cell.", "The dispersion's lines are in the reciprocal axes of the conventional cell, and run from Γ up to the wave that doubles the primitive cell. A point with * is interpolated, which is least sure for the lowest branches, and can make a real mode imaginary. At ζ = 0 the longitudinal modes have their shift for that direction. The moments make some equivalent directions unlike. Each line is only one of those, and its indices don't say which.", "A negative frequency is an imaginary one.", "Wavevectors q are in the reciprocal axes of the conventional cell.", "The remaining notes are on the crystal's structure and ground state.", "In our tests on oxides, the gap in r²SCAN with a U missed measured ones by 0.5 eV on average, and was about as often too wide as too narrow.", "r²SCAN+U can choose the wrong magnetic order, or give one to a crystal that really has none."], "caution": "Some of these results are doubtful; see the notes after them.", "structure": {"cell": {"a": 5.497, "c": 26.894}, "sites": [["Sr", "3a", 0, 0, 0], ["Sr", "6c", 0, 0, 0.2489], ["La", "3b", 0, 0, 0.5], ["Mn", "6c", 0, 0, 0.1254], ["Ti", "6c", 0, 0, 0.3753], ["O", "9d", 0.5, 0, 0.5], ["O", "9e", 0.5, 0, 0], ["O", "18h", 0.1646, 0.8354, 0.5817]], "relaxed_in": "r²SCAN+U (U = 1.7 eV on Mn and 1.4 eV on Ti)", "starting_structure": "a calculated one from the Alexandria database"}, "values": {"has_imaginary_modes": true, "most_imaginary_frequency_cm-1": -234, "most_imaginary_at": "Γ", "highest_frequency_cm-1": 839, "optical_frequencies_at_gamma_cm-1": [-234, -120, -99, -91, 79, 89, 97, 114, 116, 120, 124, 128, 130, 142, 149, 150, 160, 170, 170, 173, 189, 199, 245, 252, 254, 268, 269, 277, 291, 303, 326, 336, 337, 345, 368, 381, 384, 386, 405, 407, 418, 425, 426, 432, 469, 480, 500, 523, 539, 550, 555, 560, 572, 574, 654, 794, 833], "highest_longitudinal_frequency_at_gamma_cm-1": 836, "frequencies_at_zone_boundary_cm-1": {"q = (0, 1/2, 1)": [-223, -15, 75, 88, 95, 97, 109, 112, 115, 117, 119, 122, 124, 149, 157, 160, 164, 169, 176, 183, 192, 208, 214, 257, 259, 267, 270, 286, 287, 292, 299, 305, 307, 315, 321, 327, 330, 335, 341, 372, 384, 388, 396, 437, 449, 463, 472, 476, 504, 515, 527, 546, 546, 549, 552, 561, 636, 736, 800, 806], "q = (1/2, 0, 1/2)": [-167, 40, 83, 86, 95, 95, 106, 112, 115, 120, 123, 123, 123, 136, 142, 164, 179, 197, 200, 204, 211, 215, 224, 228, 232, 232, 244, 245, 257, 275, 314, 317, 322, 326, 332, 336, 349, 352, 355, 359, 366, 406, 418, 421, 427, 472, 474, 479, 499, 508, 512, 530, 550, 553, 559, 566, 592, 754, 784, 820], "q = (0, 0, 3/2)": [-134, -83, 53, 65, 69, 69, 72, 94, 95, 98, 106, 109, 112, 116, 121, 130, 134, 134, 140, 159, 159, 161, 162, 189, 224, 233, 247, 254, 268, 286, 292, 301, 302, 325, 347, 355, 371, 379, 382, 385, 396, 413, 417, 425, 427, 444, 457, 475, 476, 500, 526, 539, 547, 553, 564, 576, 646, 783, 788, 838]}, "dispersion_cm-1": {"(ζ, 0, 0)": {"ζ = 0": [-204, -120, -98, -91, 0, 0, 0, 79, 89, 97, 114, 115, 121, 125, 128, 136, 144, 150, 159, 168, 170, 170, 178, 191, 199, 251, 254, 268, 268, 276, 291, 303, 326, 330, 336, 344, 368, 381, 382, 384, 405, 407, 418, 425, 426, 432, 451, 469, 480, 500, 525, 545, 550, 555, 561, 572, 648, 746, 794, 833], "ζ = 3/4*": [-172, -68, 67, 77, 88, 93, 100, 105, 114, 119, 121, 125, 130, 135, 136, 144, 153, 156, 160, 165, 174, 183, 188, 217, 234, 250, 264, 269, 278, 284, 287, 293, 303, 308, 338, 341, 346, 365, 371, 377, 385, 398, 405, 434, 446, 448, 468, 473, 492, 506, 518, 533, 542, 559, 576, 585, 638, 746, 786, 831], "ζ = 3/2": [-223, -15, 75, 88, 95, 97, 109, 112, 115, 117, 119, 122, 124, 149, 157, 160, 164, 169, 176, 183, 192, 208, 214, 257, 259, 267, 270, 286, 287, 292, 299, 305, 307, 315, 321, 327, 330, 335, 341, 372, 384, 388, 396, 437, 449, 463, 472, 476, 504, 515, 527, 546, 546, 549, 552, 561, 636, 736, 800, 806]}, "(ζ, ζ, 0)": {"ζ = 0": [-153, -120, -97, -91, 0, 0, 0, 79, 89, 97, 114, 115, 121, 128, 128, 134, 147, 150, 159, 170, 170, 171, 177, 196, 199, 247, 254, 268, 269, 273, 291, 303, 326, 334, 336, 342, 368, 381, 384, 385, 405, 407, 418, 425, 426, 432, 457, 471, 480, 500, 529, 542, 550, 555, 563, 573, 636, 741, 794, 834], "ζ = 1/3*": [-131, 80, 87, 90, 97, 106, 111, 114, 116, 126, 127, 132, 136, 137, 149, 164, 184, 195, 200, 208, 209, 212, 221, 238, 243, 248, 251, 255, 273, 284, 294, 308, 315, 317, 326, 336, 357, 363, 374, 377, 381, 387, 391, 399, 413, 470, 477, 485, 491, 503, 517, 524, 546, 549, 566, 585, 635, 736, 782, 811], "ζ = 1/2": [-223, -15, 75, 88, 95, 97, 109, 112, 115, 117, 119, 122, 124, 149, 157, 160, 164, 169, 176, 183, 192, 208, 214, 257, 259, 267, 270, 286, 287, 292, 299, 305, 307, 315, 321, 327, 330, 335, 341, 372, 384, 388, 396, 437, 449, 463, 472, 476, 504, 515, 527, 546, 546, 549, 552, 561, 636, 736, 800, 806]}, "(0, 0, ζ)": {"ζ = 0": [-156, -120, -96, -91, 0, 0, 0, 85, 89, 109, 114, 115, 124, 128, 130, 135, 144, 149, 160, 170, 170, 173, 176, 199, 205, 245, 254, 259, 269, 270, 291, 301, 326, 336, 337, 337, 368, 381, 384, 386, 405, 407, 418, 425, 426, 432, 453, 478, 480, 500, 526, 539, 550, 555, 563, 574, 645, 755, 794, 836], "ζ = 3/4*": [-145, -106, -65, -63, 39, 40, 71, 82, 85, 110, 114, 115, 125, 128, 129, 134, 136, 146, 149, 151, 156, 171, 175, 198, 218, 248, 249, 254, 266, 270, 278, 313, 315, 333, 346, 354, 358, 367, 384, 398, 406, 406, 410, 426, 430, 437, 455, 475, 479, 500, 526, 539, 549, 554, 564, 575, 645, 766, 794, 837], "ζ = 3/2": [-134, -83, 53, 65, 69, 69, 72, 94, 95, 98, 106, 109, 112, 116, 121, 130, 134, 134, 140, 159, 159, 161, 162, 189, 224, 233, 247, 254, 268, 286, 292, 301, 302, 325, 347, 355, 371, 379, 382, 385, 396, 413, 417, 425, 427, 444, 457, 475, 476, 500, 526, 539, 547, 553, 564, 576, 646, 783, 788, 838]}}, "density_of_states": {"bin_width_cm-1": 50, "percent_of_modes": [1, 8, 15, 9, 7, 9, 9, 8, 6, 6, 7, 5, 2, 0, 1, 2, 2], "percent_imaginary": 2.6}, "mean_frequency_cm-1": null, "zero_point_energy_meV_per_atom": null, "vibrational_entropy_J_per_K_mol_atoms": null, "isochoric_heat_capacity_J_per_K_mol_atoms": null}, "ground_state": {"method": "r²SCAN+U", "program": "our DFT code", "energy_above_hull_meV_per_atom": 16, "magnetic_order": "antiferromagnetic"}, "notes_on_the_results": {"notes": ["There are imaginary modes at 6 of the 6 wavevectors that were calculated. The lowest calculated mode is 234i cm⁻¹ at Γ. It has 97% of its kinetic energy on O. O moves furthest. So the crystal would distort at 0 K, unless zero-point motion prevents it. Heat can make such a structure stable, which harmonic phonons can't show.", "The sums over the modes don't count as values, since they need every mode to be real. With every imaginary mode, which is 2.6% of all, taken as a real one of the same size, the sums over the zone give a mean frequency of 315 cm⁻¹, a zero-point energy of 58.6 meV per atom, and at 298 K an entropy of 22.3 and a heat capacity of 20.1 J/(K·mol of atoms). The lowest gap in the spectrum runs from 654 to 728 cm⁻¹.", "The forces are those of its calculated antiferromagnetic order at 0 K.", "The remaining notes are on the crystal's structure and ground state.", "Another structure of this formula, one from the Materials Project in space group P1, lies 5 meV per atom below the crystal.", "In its magnetic order, a distortion strains the crystal by up to 1.5% and shifts atoms by up to 0.10 Å, which is averaged out in the structure that is given."]}, "run_times": {"this_property": ["Our DFT code, r²SCAN+U single point, 167 runs (spin-polarised): from 24 s (40 atoms, 60 k-points) to 1.9 min (80 atoms, 30 k-points) on 16 vCPUs (AMD EPYC), summing to 3.5 h.", "Our DFT code, PBEsol+U single point, 2 runs (40 atoms, spin-polarised): 13 s (24 k-points) and 28 s (100 k-points) on 16 vCPUs (AMD EPYC).", "Our DFT code, PBEsol+U relaxation (40 atoms, 24 k-points, spin-polarised, 9 steps): 24 s on 16 vCPUs (AMD EPYC).", "Our DFT code, PBEsol+U single point with band energies, 3 runs (40 atoms, 100 k-points, spin-polarised): from 43 s (bands at 30 k-points) to 2.5 min (bands at 82 k-points) on 16 vCPUs, summing to 4.2 min.", "Our DFT code, PBEsol+U DFPT permittivity and Born charges with their ground state (40 atoms, 54 k-points, further k-points of its own for the field's response, spin-polarised): 3.2 min on 16 vCPUs (AMD EPYC).", "phonopy, phonon spectrum and thermal properties from given force constants (20 atoms): 11 s on 4 vCPUs (AMD EPYC).", "phonopy, phonon density of states from given force constants (20 atoms): 5 s on 4 vCPUs (AMD EPYC).", "phonopy, phonon dispersion from given force constants (20 atoms): 2 s on 4 vCPUs (AMD EPYC).", "Together these used 59 vCPU-hours."]}}